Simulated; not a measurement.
{"material": "amorphous Si₇₆B₂₄ oxynitride with 12% N", "nominal_atomic_percent": {"B": 8.65, "N": 7.67, "O": 56.27, "Si": 27.4}, "how_its_cells_were_made": "The learned potential PET-MAD-S 1.6 cooled 6 melts of about 98 atoms (starting temperature 4400 to 4500 K) at 120 K/ps, with its pressure corrected to DFT's, to 45% of their starting temperature, and then to 300 K in a few ps. VASP, in r²SCAN+rVV10 without spin, then relaxed each glass's atoms and volume at 0 K. Springs kept the hot anions from pairing. So fast a quench leaves more disorder than a real glass has, and the composition may really crystallise or unmix.", "caution": "Some of these results are doubtful; see the notes after them.", "cell": "Number 2 of 6. One cell's values scatter about the glass's.", "atoms_in_the_cell": {"B": 9, "N": 7, "O": 55, "Si": 26}, "structure": {"method": "A learned potential's quench, last relaxed in r²SCAN+rVV10 by our DFT code.", "cubic_cell_side_angstrom": 11.17, "positions_angstrom": {"B": [[3.35, 0.04, 7.62], [7.79, 6.45, 0.05], [1.73, 8.67, 2.62], [10.2, 3.83, 9.93], [4.7, 2.36, 4.26], [1.24, 1.78, 10.3], [3.32, 6.87, 2.21], [10.54, 4.06, 3.17], [6.85, 6.42, 2.41]], "N": [[2.66, 1.88, 10.13], [9.57, 2.58, 10.41], [7.35, 5.99, 1.17], [2.8, 5.69, 9.96], [11.15, 5.35, 2.92], [3.51, 10.68, 9.0], [0.54, 1.55, 0.34]], "O": [[10.17, 6.95, 4.98], [5.19, 1.26, 10.16], [8.08, 9.32, 4.43], [0.56, 6.86, 7.04], [7.48, 4.07, 5.43], [5.32, 6.57, 10.0], [3.49, 11.15, 0.76], [8.33, 6.88, 10.11], [9.91, 10.99, 10.22], [4.82, 1.85, 2.99], [7.0, 3.22, 2.84], [4.6, 3.72, 9.36], [6.76, 1.06, 1.34], [9.26, 4.36, 9.03], [9.73, 0.13, 7.65], [3.69, 10.52, 6.47], [0.66, 2.01, 9.02], [2.44, 3.84, 8.0], [9.39, 7.69, 2.68], [2.78, 1.28, 7.42], [4.28, 1.51, 5.23], [1.84, 3.77, 1.51], [9.32, 7.07, 7.55], [11.01, 9.23, 8.44], [6.46, 5.66, 3.5], [6.96, 3.34, 10.08], [7.83, 0.59, 3.64], [8.45, 9.17, 8.84], [6.77, 7.78, 2.7], [3.48, 10.68, 3.64], [1.23, 6.23, 0.77], [5.74, 10.46, 4.79], [0.42, 7.01, 9.63], [5.22, 3.16, 0.78], [0.21, 4.44, 10.27], [9.36, 0.88, 1.41], [1.52, 9.95, 2.19], [9.97, 4.79, 6.39], [5.09, 3.63, 4.56], [11.0, 2.85, 2.7], [7.96, 2.03, 8.12], [2.7, 5.85, 2.9], [9.45, 4.0, 3.96], [4.77, 8.39, 8.2], [9.41, 2.26, 6.0], [7.66, 0.24, 6.19], [3.01, 8.17, 2.42], [4.16, 6.54, 1.18], [4.43, 5.75, 7.73], [0.75, 7.91, 3.19], [2.23, 8.4, 8.17], [8.04, 9.86, 1.85], [3.44, 8.33, 10.5], [6.88, 7.03, 7.94], [2.04, 1.35, 2.55]], "Si": [[8.1, 8.64, 2.93], [9.76, 10.17, 8.82], [3.72, 0.58, 10.4], [3.56, 4.77, 8.73], [8.32, 3.01, 9.34], [4.25, 11.06, 5.01], [1.46, 5.25, 2.05], [2.72, 11.07, 2.24], [8.01, 0.3, 2.04], [2.2, 2.31, 8.5], [5.46, 2.85, 10.38], [10.08, 1.16, 11.16], [9.08, 3.77, 5.49], [0.73, 7.88, 8.3], [1.07, 2.36, 1.77], [1.13, 5.79, 10.39], [5.97, 2.35, 1.96], [8.24, 7.57, 8.61], [5.36, 6.91, 8.39], [8.72, 1.17, 6.97], [7.33, 10.72, 4.78], [10.29, 6.37, 6.47], [10.64, 6.96, 3.43], [3.91, 6.79, 10.78], [6.54, 4.18, 4.08], [3.48, 8.98, 8.99]]}}, "density": {"method": "The volume that VASP's r²SCAN+rVV10 gave after the learned potential's quench.", "known_error": "It was 4% from the measured density (root mean square) in 45 oxide glasses and dense films.", "g_per_cm3": 2.15}, "thermal_conductivity": {"method": "Calculated by the harmonic theory of Allen and Feldman, in r²SCAN+rVV10 without spin, by our plane-wave PAW DFT code. That relaxed the cell's atoms again at its volume, to 0.003 eV/Å, and found its force constants by perturbation theory, at 500 eV and Γ. They were interpolated to 4×4×4 wavevectors, with the long-ranged forces of the Born charges. A mode's diffusivity sums its couplings to the others by the heat flux, and we gave that sum's delta function a Gaussian's standard deviation of 1.7 meV, which is four spacings of the lower half of the modes. The modes have Bose–Einstein statistics, and the structure is frozen at every temperature. Anharmonicity, the long free paths of sound waves, any electrons' heat and a film's interfaces are left out.", "known_error": "It usually reads low, and it failed its check on films. For about 55 bulk oxide glasses at room temperature, it gave a median 0.8 of the measured value, and 0.65 to 1.1 for eight in ten. About a quarter of those were measured as diffusivities, which we multiplied by our own heat capacities. For 19 oxide and nitride films the median was 0.8 too, but that range was 0.5 to 1.6, and it predicted the changes between one laboratory's films no better than assuming none. In–Zn and In–Ga–Zn oxides read 0.45 to 0.75, and no oxide of Hf or Zr could be checked. Other temperatures are nearly unchecked, and the cold values can be much lower still, as Si₃N₄'s was at 100 K.", "at_300_k_w_per_m_k": 0.843, "along_x_y_and_z_at_300_k_w_per_m_k": [0.757, 1.01, 0.765], "by_temperature_w_per_m_k": {"100 K": 0.412, "150 K": 0.576, "200 K": 0.692, "250 K": 0.778, "300 K": 0.843, "400 K": 0.936, "500 K": 0.996, "600 K": 1.04}}, "dielectric_response": {"method": "Perturbation theory in r²SCAN+rVV10 by our DFT code, on a shifted 2×2×2 mesh, with the ions' part from the harmonic modes at Γ. One soft mode can dominate that part in a cell.", "known_error": "These weren't themselves checked against measurements. In 356 oxide cells both constants were a median 2% above those of a method in VASP, whose static constant erred by about 25% against measured oxides. That one was 1.6 to 1.8 times too high for five of nine films with much La or Zr, and only 0.4 to 0.6 of the four highest measured constants, those of Nb₂O₅, SrTa₂O₆, LaLuO₃ and a bismuth borate.", "electronic_dielectric_constant": 2.23, "static_dielectric_constant": 3.8, "mean_born_charges_e": {"B": 2.02, "N": -1.83, "O": -1.6, "Si": 3.18}}, "notes_on_the_results": {"caution": ["In this cell, as last relaxed in r²SCAN+rVV10 by our DFT code, boron has only two neighbours within 2 Å at 1 of 9 sites. The learned potential's fast quench often leaves such atoms, which a real glass needn't have. In r²SCAN+rVV10, cells with them typically have a harmonic mode at 1,800 to 2,100 cm⁻¹, which cells without them lack."]}, "run_times": ["r²SCAN+rVV10 relaxation, perturbation theory with a field and Allen–Feldman sums in our DFT code (97 atoms): 389 s on 16 vCPUs (AMD EPYC)."]}